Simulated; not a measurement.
{"formula": "Y2RhSb", "space_group": "P2_1/m", "property": "Bader charges", "method": {"name": "r²SCAN, with Bader's analysis of the density", "program": "our DFT code", "known_error": "In our tests on over 100 crystals, our DFT code's and VASP's mean charges of an element differed by 0.01 e in the median, and by about 0.3 e at most, in perchlorates, where our DFT code's match a calculation with all the electrons."}, "notes": ["A Bader charge is not an oxidation state: in a salt it's usually smaller, and in an alloy it also counts how the atoms share the space.", "Our own script averages the atoms' charges, and gives any maximum of the density on a bond between two like atoms of a non-metal or metalloid to those atoms.", "Electrons between the atoms, as in an electride, count as an atom's unless the density has a maximum there.", "The values leave out spin–orbit coupling."], "values": {"mean_charges_e": {"Y": 1.65, "Rh": -1.84, "Sb": -1.46}, "mean_basin_volumes_Å3": {"Y": 16.5, "Rh": 29.7, "Sb": 35.5}}, "structure": {"cell": {"a": 6.084, "b": 4.277, "c": 8.128, "beta": 111.74}, "sites": [["Y", "2e", 0.17, 0.25, 0.4015], ["Y", "2e", 0.7472, 0.25, 0.9516], ["Rh", "2e", 0.1286, 0.25, 0.789], ["Sb", "2e", 0.6133, 0.25, 0.2918]], "relaxed_in": "r²SCAN", "starting_structure": "a calculated one from the Alexandria database"}, "ground_state": {"method": "r²SCAN", "program": "our DFT code", "energy_above_hull_meV_per_atom": 64, "magnetic_order": "none"}, "run_times": {"this_property": ["Our DFT code, r²SCAN single point with Bader charges (8 atoms, 480 k-points): 14 s on 16 vCPUs (AMD EPYC)."]}}